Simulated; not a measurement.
{"formula": "Mo2FeNi", "space_group": "P4/mmm", "property": "Bader charges", "method": {"name": "r²SCAN, with Bader's analysis of the density", "program": "our DFT code", "known_error": "In our tests on over 100 crystals, our DFT code's and VASP's mean charges of an element differed by 0.01 e in the median, and by about 0.3 e at most, in perchlorates, where our DFT code's match a calculation with all the electrons."}, "notes": ["A Bader charge is not an oxidation state: in a salt it's usually smaller, and in an alloy it also counts how the atoms share the space.", "Our own script averages the atoms' charges, and gives any maximum of the density on a bond between two like atoms of a non-metal or metalloid to those atoms.", "Electrons between the atoms, as in an electride, count as an atom's unless the density has a maximum there.", "The remaining notes are on the crystal's structure and ground state.", "r²SCAN puts the magnetic metals Cr, Fe and Co too low in energy beside many of their compounds, so one that has been made can seem unstable, most of all where that element is among its competing phases.", "r²SCAN can give a metal moments that are too large, or that the real one lacks, and can choose the wrong order."], "caution": "The crystal's structure or ground state is in some doubt; see the notes after the results.", "values": {"mean_charges_e": {"Mo": 0.32, "Fe": -0.06, "Ni": -0.57}, "mean_basin_volumes_Å3": {"Mo": 14.3, "Fe": 11.8, "Ni": 12.5}}, "structure": {"cell": {"a": 3.745, "c": 3.771}, "sites": [["Mo", "2e", 0, 0.5, 0.5], ["Fe", "1a", 0, 0, 0], ["Ni", "1c", 0.5, 0.5, 0]], "relaxed_in": "r²SCAN", "starting_structure": "a calculated one from the Alexandria database"}, "ground_state": {"method": "r²SCAN", "program": "our DFT code", "energy_above_hull_meV_per_atom": 197, "magnetic_order": "ferrimagnetic", "kind_of_order_is_decided_in_this_method": false}, "notes_on_the_results": {"notes": ["The remaining notes are on the crystal's structure and ground state.", "The magnetic order is undecided, since the lowest states are too close to rank with confidence."]}, "run_times": {"this_property": ["Our DFT code, r²SCAN single point with Bader charges (4 atoms, 3,888 k-points, spin-polarised): 2.0 min on 4 vCPUs (Intel Xeon)."]}}